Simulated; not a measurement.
{"formula": "C28H24Cl2CuN16O8", "space_group": "P-1", "property": "magnetic ground state among collinear orders", "method": {"name": "r²SCAN+rVV10", "program": "dft", "known_error": "On insulators without a U in our tests, it told rightly whether a magnet has a net moment or is an antiferromagnet in 124 of 135, missed measured ordered moments by 0.4 μB on average, and gave an order to 9 of 22 that really have none. Its competing phases and elements may have used any of our builds. Put on one zero, their energies agreed within 0.13 meV per atom in nine of ten, but about one magnetic run in fifty ended in another state."}, "notes": ["The moments are spins alone, and a site's is that within a sphere whose radius is about 0.4 of its atom's shortest bond.", "A label such as N1 counts that element's sites, in the structure's order.", "Without a U, the gap in r²SCAN+rVV10 of a compound with moments on an open d shell can be several times too narrow."], "caution": "Some of these results are doubtful; see the notes after them.", "structure": {"cell": {"a": 8.135, "b": 8.35, "c": 13.23, "alpha": 97.57, "beta": 92.27, "gamma": 117.29}, "sites": [["Cu", "1a", 0, 0, 0], ["C", "2i", 0.0867, 0.7291, 0.0921], ["C", "2i", 0.1819, 0.6292, 0.1016], ["C", "2i", 0.193, 0.8794, 0.3709], ["C", "2i", 0.2013, 0.0028, 0.4546], ["C", "2i", 0.2396, 0.7435, 0.3868], ["C", "2i", 0.2437, 0.846, 0.9556], ["C", "2i", 0.2503, 0.9507, 0.876], ["C", "2i", 0.2586, -0.0139, 0.5516], ["C", "2i", 0.2941, 0.7372, 0.4864], ["C", "2i", 0.3172, 0.6447, 0.0371], ["C", "2i", 0.2874, 0.1304, 0.6417], ["C", "2i", 0.3279, 0.9728, 0.7849], ["C", "2i", 0.3478, 0.7538, 0.9623], ["C", "2i", 0.3486, 0.5954, 0.5093], ["O", "2i", 0.1538, 0.2958, 0.2664], ["O", "2i", 0.2609, 0.267, 0.1035], ["O", "2i", 0.3794, 0.192, 0.2464], ["O", "2i", 0.4599, 0.5008, 0.2384], ["N", "2i", 0.1185, 0.8378, 0.0216], ["N", "2i", 0.1429, 0.0361, 0.8804], ["N", "2i", 0.161, 0.5369, 0.7334], ["N", "2i", 0.1464, 0.1069, 0.7982], ["N", "2i", 0.1945, 0.5131, 0.6521], ["N", "2i", 0.2104, 0.4594, 0.564], ["N", "2i", 0.2577, 0.0676, 0.7399], ["N", "2i", 0.3047, 0.857, 0.5673], ["H", "2i", -0.0192, 0.7212, 0.1411], ["H", "2i", 0.1509, 0.8907, 0.2947], ["H", "2i", 0.1469, 0.5386, 0.1578], ["H", "2i", 0.1663, 0.1111, 0.445], ["H", "2i", 0.2328, 0.6423, 0.3241], ["H", "2i", 0.1943, 0.1889, 0.6305], ["H", "2i", 0.3539, 0.5165, 0.4383], ["H", "2i", 0.3948, 0.5697, 0.0443], ["H", "2i", 0.4186, 0.9267, 0.7492], ["H", "2i", 0.4484, 0.7664, 0.9086], ["H", "2i", 0.4295, 0.2417, 0.6487], ["H", "2i", 0.4845, 0.6626, 0.5556], ["Cl", "2i", 0.313, 0.3136, 0.2146]], "relaxed_in": "r²SCAN+rVV10", "starting_structure": "a measured one from the Crystallography Open Database"}, "values": {"magnetic_order": "ferromagnetic", "kind_of_order_is_decided_in_this_method": false, "net_moment_μB_per_formula_unit": 1.0, "magnetisation_T": 0.015, "site_moments_μB": {"Cu": 0.66, "N1": 0.06, "N2": 0.05}}, "ground_state": {"method": "r²SCAN+rVV10", "program": "dft", "energy_above_hull_meV_per_atom": 506}, "notes_on_the_results": {"notes": ["Its volume ends 5% smaller than in the measured structure from which it began. The calculation leaves out thermal and zero-point expansion.", "The magnetic order is undecided, since the lowest states are too close to rank with confidence. One of them has opposed spins and no net moment, and the values are for another. The spins lie 8.1 Å or more apart and hardly couple, so they would be paramagnetic at all but the lowest temperatures.", "This is the lowest state found from nine collinear starts. With the full k-points, and relaxed only where that promised a gain, the best other state, in which the share of Cu–Cu pairs that are opposed is none at 8.14 Å, all at 8.35 Å and none at 13.23 Å, lies within 0.1 meV per Cu of it."]}}